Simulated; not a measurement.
{"formula": "Cs2CrPu3O12", "space_group": "R-3m", "property": "refractive index and optical absorption", "method": {"name": "r²SCAN by independent particles, moved to HSE06's gap, without excitons, local fields, phonons or spin–orbit coupling", "program": "dft", "known_error": "We have no test on magnets, and in our tests on 54 other crystals with direct gaps over 1.2 eV, it missed the refractive index measured below the gap by 3% on average."}, "notes": ["Spin–orbit coupling, which is left out, splits a partly filled f shell, and may change the gap and this spectrum markedly.", "HSE06 can hold up moments and open a false gap in a compound that is really a metal, as many with one d electron or a mixed valence are.", "The onsets share the error of HSE06's gap. We have no test on such magnets, and in our tests on four magnetic dioxides of actinides HSE06 missed the measured gap by 0.3 eV on average.", "The remaining notes are on the crystal's structure and ground state.", "A partly filled 5f shell has several states in r²SCAN, and a calculation can end in one that is up to 0.1 eV per atom above the lowest, with another gap and another ranking of the magnetic orders.", "r²SCAN puts the filled 5f levels of plutonium too high and the empty ones too low, so the real gap may be much wider than r²SCAN's, as it was by 1.5 to 2 eV in our tests of three dioxides.", "r²SCAN can choose the wrong magnetic order, or give one to a crystal that really has none."], "caution": "Some of these results are doubtful; see the notes after them.", "values": {"refractive_index_at_long_wavelengths": 2.39, "electronic_permittivity": 5.7, "refractive_index_at_589_nm": 2.96, "refractive_index_at_589_nm_by_polarisation": {"across c": 2.99, "along c": 2.9}, "birefringence_at_long_wavelengths": 0.114, "birefringence_at_589_nm": 0.4, "abbe_number": null, "onset_of_direct_absorption_at_1_per_μm_eV": 2.05, "onset_above_band_gap_eV": 0.15, "onset_of_direct_absorption_at_10_per_μm_eV": 2.32, "direct_absorption_at_589_nm_per_μm": 2.5, "efficiency_of_an_ideal_solar_cell_0.5_μm_thick_by_direct_absorption_percent": 20.5}, "structure": {"cell": {"a": 7.811, "c": 17.342}, "sites": [["Cs", "6c", 0, 0, 0.3725], ["Cr", "3a", 0, 0, 0], ["Pu", "9d", 0.5, 0, 0.5], ["O", "18h", 0.1191, 0.8809, 0.9379], ["O", "18h", 0.127, 0.873, 0.1965]], "relaxed_in": "r²SCAN", "starting_structure": "a calculated one from the Alexandria database"}, "ground_state": {"method": "r²SCAN", "program": "dft", "energy_above_hull_meV_per_atom": 134, "magnetic_order": "ferromagnetic"}, "notes_on_the_results": {"notes": ["Every transition is moved up by 1.31 eV, which makes the least direct gap 1.90 eV, as in HSE06. That is also its band gap.", "The transition across r²SCAN's least direct gap, at Γ, is forbidden or nearly so: its Kane energy 2|p|²/m is under 0.01 eV. No transition at that point up to 3.0 eV higher has a mean Kane energy of 1 eV.", "Some polarisation reaches 1 per μm at 2.03 eV, and at 2.15 eV all of them do, a spread of 0.12 eV. By axis, it is first reached at 2.04 eV across c and 2.07 eV along c.", "Up to 9 eV, the mean ε₂, smoothed by 0.1 eV, has peaks of 4.9 at 2.6 eV, 4.3 at 4.0 eV and 4.6 at 6.9 eV.", "Light of 589 nm lies above the direct gap, so the index there is the real part of a complex one, which we haven't tested and which can change fast with the wavelength. The mean index rises by 0.0862 from 656 to 486 nm, for an Abbe number of 22.8, which doesn't count, since the crystal absorbs at or near those wavelengths.", "Sunlight (AM1.5G) offers 17.0 mA/cm² above the band gap of 1.90 eV, of which a film 500 nm thick on a mirror, with no reflection at its front, absorbs 14.0. With only the radiative loss of a perfect absorber with that gap, a film's efficiency would be 20.5%. That is as uncertain as the absorption near the edge.", "The shift exceeds the gap that it corrects, so the strength of the absorption near the edge is uncertain. Where that absorption is strong, the index is uncertain too, even at long wavelengths. In a magnet one shift for all transitions is crude, and those within an ion's own shell, which colour many such crystals, are missing. Its magnetic order, with its orbitals, has less symmetry than the given structure, and so adds to any difference between polarisations. Domains, or warmth, would average that part out. With Pu, spin–orbit coupling could lower the edge by anything from almost nothing to about 1.2 eV, and no value from this spectrum is corrected for that. If p, d or f levels of Pu form a band edge, spin–orbit coupling mixes them, which can brighten a weak or forbidden transition, though not one that parity forbids, and can shrink the spread between polarisations. r²SCAN misplaces the f levels of Pu, so the transitions from or to them are unreliable.", "The order of its spins splits polarisations that the given structure makes alike, so the spread of the onsets is unsure, and the birefringence may owe something to that order.", "The remaining notes are on the crystal's structure and ground state.", "The ground state's moments on plutonium are the spins alone, without the orbital moments that spin–orbit coupling brings. The real moments on plutonium, and their order, may be quite different, or they may vanish.", "A distortion to a lower symmetry strains the crystal by up to 0.9% and shifts atoms by up to 0.08 Å, which is averaged out in the structure that is given."]}, "run_times": {"this_property": ["HSE06 single point with band energies, 2 runs (18 atoms, 3×3×3 k-mesh, bands at 5 k-points, spin-polarised): 6.4 to 14 min each on 16 vCPUs.", "PBEsol+U single point, 2 runs (18 atoms, 2×2×2 k-mesh, spin-polarised): 31 to 40 s each on 4 vCPUs (Intel Xeon).", "PBEsol+U search for the lowest filling of the orbitals (18 atoms, 2×2×2 k-mesh, spin-polarised, light settings): 3.1 min on 4 vCPUs (Intel Xeon).", "r²SCAN single point with independent-particle optics, 2 runs (18 atoms, 5×5×5 k-mesh, spin-polarised): 78 s (1 k-point for the optics, 66 empty bands) and 13 min (103 empty bands, k·p interpolation between the k-points) on 16 vCPUs.", "Together these used 9.5 vCPU-hours."]}}